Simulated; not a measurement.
{"formula": "La2MgIr2", "space_group": "P4/mbm", "property": "orbital make-up of the electronic states", "method": {"name": "r²SCAN, with Löwdin's projections of the states", "program": "our DFT code", "known_error": "In our tests on 61 crystals, our DFT code and VASP agreed within 0.05 eV on a centre and 1 point on a share nine times in ten, but another choice of orbitals often changes a share by 10 to 60% of itself, and typically moves a centre by 0.1 eV, or by 0.3 for an early metal's d and 0.7 for a metal's p."}, "notes": ["Our DFT code projects the states on free atoms' orbitals, made orthogonal by Löwdin's method, and our own script averages over energy, so counts and shares are approximate.", "A shell's centre is the mean energy of the middle 80% of its filled states, over all its element's atoms, and its marks are the means around their 10% and 90% points. Its count includes its share of the bonds, so a formally empty shell has one too.", "Energies are from the Fermi level, and states are counted down to −12 eV, or −17 for La 5d. A shell may have gaps between its marks, so its centre is a mean and needn't be a level. Weight in a distant band can pull a mark far out, and the centre too.", "Densities of states are of both spins, and are converged to about 5%, except beside narrow peaks and in dips. Those at the Fermi level are averaged over about 0.1 eV, so beside a steep edge they take in its tail.", "The rest of the states lies in shells that aren't named, such as most elements' outer s, or in no orbital, as between the atoms. Most metals' empty p shells aren't projected on, so their neighbours' counts and shares take in part of that weight.", "The d shell of La is wide enough to take in part of the neighbours' states, so its weight in the filled states and at the Fermi level can be too high.", "The f shell of La is empty in the free atom, so its count is mixed in from other states, and its weight in the filled states and at the Fermi level depends much on the projection.", "These states are calculated without spin–orbit coupling, which would split Ir 5d."], "caution": "The crystal's structure or ground state is in some doubt; see the notes after the results.", "structure": {"cell": {"a": 7.762, "c": 3.918}, "sites": [["La", "4g", 0.1603, 0.6603, 0], ["Mg", "2b", 0, 0, 0.5], ["Ir", "4h", 0.3525, 0.8525, 0.5]], "relaxed_in": "r²SCAN", "starting_structure": "a calculated one from the Open Quantum Materials Database"}, "values": {"filled_shells": {"La 5d": {"electrons_per_atom": 2.3, "centre_eV": -2.58, "lower_mark_eV": -4.0, "upper_mark_eV": -0.8}, "La 4f": {"electrons_per_atom": 0.2, "centre_eV": -1.68, "lower_mark_eV": -2.9, "upper_mark_eV": -0.5}, "Ir 5d": {"electrons_per_atom": 8.2, "centre_eV": -2.06, "lower_mark_eV": -3.2, "upper_mark_eV": -1.0}}, "states_at_the_fermi_level_per_eV_per_atom": 0.16, "mean_states_per_eV_per_atom_in_ranges_from_the_fermi_level": {"−1.5 to 0 eV": 0.86, "−0.3 to 0 eV": 0.26, "0 to 0.3 eV": 0.32, "0 to 1.5 eV": 0.64}, "shares_at_the_fermi_level_percent": {"La 5d": 35, "Ir 5d": 28, "La 4f": 4, "the rest": 33}, "states_at_the_fermi_level_per_eV_per_atom_of_its_element": {"La 5d": 0.14, "La 4f": 0.014, "Ir 5d": 0.11}}, "ground_state": {"method": "r²SCAN", "program": "our DFT code", "energy_above_hull_meV_per_atom": 98, "magnetic_order": "none"}, "notes_on_the_results": {"notes": ["Within 1.5 eV of the Fermi level the density of states, per eV and atom and averaged over about 0.1 eV, is highest (2.38) at −1.45 eV. It stays above half of that from −2.93 to −1.27 eV, which reaches beyond those 1.5 eV. Within 1.5 eV of the Fermi level it is lowest (0.16) at the Fermi level.", "The remaining notes are on the crystal's structure and ground state.", "Another structure of this formula, one from Alexandria in space group C2/c, lies 69 meV per atom below the crystal.", "Spin–orbit coupling takes the ground state's density of states at the Fermi level from 0.16 to 0.22 per eV per atom."]}, "run_times": {"this_property": ["Our DFT code, r²SCAN single point with density of states (10 atoms, 225 k-points, 1,377-point k-mesh for the density of states): 35 s on 16 vCPUs (Intel Xeon)."]}}